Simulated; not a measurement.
{"material": "amorphous In₂Zn₂O₅ on GaN", "family": "amorphous insulators on GaN and silicon carbide", "design": {"channel": "GaN", "host": "Zn", "guest": "In", "share": 0.5, "nitrogen": 0}, "what": "one periodic stack of amorphous In₂Zn₂O₅ and GaN(0001), with two interfaces", "formula": "Ga120In30Zn30H18N120O84", "method": "Quenched from the melt with the learned potential PET-MAD, and partly relaxed in r²SCAN with the channel's inner planes held. The barriers use this stack's line-up, HSE06 edges for the channel, and dielectric-dependent PBE0 edges for the vibrating glass. The channel is two mirrored halves, whose backs are capped with hydrogen and face each other across a gap.", "check_against_measurements": {"summary": "Barriers for holes were compared with 18 photoemission values from three groups, mostly of simple oxides on GaN. A change of insulator within one group's values was 0.63 eV off, against 1.03 eV for predicting no change, but among the metal oxides alone it was hardly better than predicting no change. Barriers for electrons failed the same check (1.6 eV off, no better than no change), and oxynitrides, the interface's own dipole and the other properties are unchecked.", "properties": {"barrier for holes": {"bar": "missed, with an error in a change of 0.63 eV, where 0.5 was allowed and predicting no change gives 1.03", "least_change_taken_as_resolved": "0.65 eV"}}, "failed": {"barrier for electrons": "an error in a change of 1.63 eV, against a bar of 0.50 and 1.60 for predicting no change"}}, "known_limit": "Against 12 measured cases on GaN and SiC, ten of this method's conduction edges were within about 0.8 eV, as often high as low. MgO's was about 3 eV too low, and that of an oxide of Al and Ti 1.5 eV too high. So a change in the barrier for electrons between insulators was no better than predicting none.", "caveats": ["By our own rule, a cell is partly crystallised if its cations' strongest Bragg peak is over half a perfect crystal's. Glassy ones have 0.15 to 0.4 of it, and some lie between.", "The hybrid's gaps of these glasses can miss those of real films by about 2 eV either way. Silica's is 9.9 eV against a measured 8.9 (Afanas'ev and Stesmans, 2000), and MgO's barriers on GaN are 2.3 eV for holes and 0.1 for electrons, against a measured 1.2 and 2.8 (Supardan and colleagues, 2019)."], "against_photoemission": "This very pair wasn't compared. In the check's ZnO on GaN, the barrier for holes is 0.71 eV below one group's measured value. This design may miss by another amount.", "quench_ps": 13.8, "partly_crystallised": false, "strongest_bragg_peak_of_the_cations": 0.301, "barriers_ev": {"electrons": -1.326, "holes": 0.611}, "r2scan_gap_at_one_k_point_ev": 1.529, "largest_force_left_ev_angstrom": 0.115, "structure_from_learned_potential": {"lattice_angstrom": [[9.567, 5.524, 0.0], [-9.567, 5.524, 0.0], [0.0, 0.0, 49.474]], "sites_fractional": [["Ga", 0.0036, 0.5037, 0.5657], ["Ga", 0.1704, 0.835, 0.5668], ["Ga", 0.003, 0.003, 0.5675], ["Ga", 0.171, 0.337, 0.5681], ["Ga", 0.3362, 0.6681, 0.5672], ["Ga", 0.3372, 0.1704, 0.5673], ["Ga", 0.5028, 0.5019, 0.5676], ["Ga", 0.6711, 0.8365, 0.5669], ["Ga", 0.505, 0.0045, 0.5663], ["Ga", 0.6716, 0.337, 0.5671], ["Ga", 0.8364, 0.6699, 0.5674], ["Ga", 0.8362, 0.1685, 0.5672], ["N", 0.1718, 0.6703, 0.5535], ["N", 0.3365, 0.0036, 0.5543], ["N", 0.1703, 0.1701, 0.5547], ["N", 0.3369, 0.5016, 0.5543], ["N", 0.5035, 0.8358, 0.5543], ["N", 0.5037, 0.3362, 0.5546], ["N", 0.6683, 0.6681, 0.5544], ["N", 0.8366, 0.0021, 0.554], ["N", 0.6709, 0.171, 0.5539], ["N", 0.8353, 0.5034, 0.5538], ["N", 0.0036, 0.8362, 0.5544], ["N", 0.004, 0.3347, 0.5543], ["Ga", 0.1676, 0.6673, 0.5144], ["Ga", 0.3336, 0.0005, 0.5148], ["Ga", 0.1671, 0.1672, 0.5151], ["Ga", 0.3336, 0.5, 0.5149], ["Ga", 0.5004, 0.8334, 0.5148], ["Ga", 0.5005, 0.3338, 0.5149], ["Ga", 0.6668, 0.6666, 0.5149], ["Ga", 0.8339, 0.0003, 0.5147], ["Ga", 0.6675, 0.1675, 0.5146], ["Ga", 0.8333, 0.5005, 0.5146], ["Ga", 0.0004, 0.8337, 0.5149], ["Ga", 0.0007, 0.3332, 0.5149], ["N", 0.0, 0.5, 0.5017], ["N", 0.1667, 0.8333, 0.5017], ["N", 0.0, 0.0, 0.5017], ["N", 0.1667, 0.3333, 0.5017], ["N", 0.3333, 0.6667, 0.5017], ["N", 0.3333, 0.1667, 0.5017], ["N", 0.5, 0.5, 0.5017], ["N", 0.6667, 0.8333, 0.5017], ["N", 0.5, 0.0, 0.5017], ["N", 0.6667, 0.3333, 0.5017], ["N", 0.8333, 0.6667, 0.5017], ["N", 0.8333, 0.1667, 0.5017], ["Ga", 0.0, 0.5, 0.4621], ["Ga", 0.1667, 0.8333, 0.4621], ["Ga", 0.0, 0.0, 0.4621], ["Ga", 0.1667, 0.3333, 0.4621], ["Ga", 0.3333, 0.6667, 0.4621], ["Ga", 0.3333, 0.1667, 0.4621], ["Ga", 0.5, 0.5, 0.4621], ["Ga", 0.6667, 0.8333, 0.4621], ["Ga", 0.5, 0.0, 0.4621], ["Ga", 0.6667, 0.3333, 0.4621], ["Ga", 0.8333, 0.6667, 0.4621], ["Ga", 0.8333, 0.1667, 0.4621], ["N", 0.1667, 0.6667, 0.4492], ["N", 0.3333, 1.0, 0.4492], ["N", 0.1667, 0.1667, 0.4492], ["N", 0.3333, 0.5, 0.4492], ["N", 0.5, 0.8333, 0.4492], ["N", 0.5, 0.3333, 0.4492], ["N", 0.6667, 0.6667, 0.4492], ["N", 0.8333, 1.0, 0.4492], ["N", 0.6667, 0.1667, 0.4492], ["N", 0.8333, 0.5, 0.4492], ["N", 0.0, 0.8333, 0.4492], ["N", 1.0, 0.3333, 0.4492], ["Ga", 0.1667, 0.6667, 0.4096], ["Ga", 0.3333, 1.0, 0.4096], ["Ga", 0.1667, 0.1667, 0.4096], ["Ga", 0.3333, 0.5, 0.4096], ["Ga", 0.5, 0.8333, 0.4096], ["Ga", 0.5, 0.3333, 0.4096], ["Ga", 0.6667, 0.6667, 0.4096], ["Ga", 0.8333, 1.0, 0.4096], ["Ga", 0.6667, 0.1667, 0.4096], ["Ga", 0.8333, 0.5, 0.4096], ["Ga", 0.0, 0.8333, 0.4096], ["Ga", 1.0, 0.3333, 0.4096], ["N", 0.0, 0.5, 0.3967], ["N", 0.1667, 0.8333, 0.3967], ["N", 0.0, 0.0, 0.3967], ["N", 0.1667, 0.3333, 0.3967], ["N", 0.3333, 0.6667, 0.3967], ["N", 0.3333, 0.1667, 0.3967], ["N", 0.5, 0.5, 0.3967], ["N", 0.6667, 0.8333, 0.3967], ["N", 0.5, 0.0, 0.3967], ["N", 0.6667, 0.3333, 0.3967], ["N", 0.8333, 0.6667, 0.3967], ["N", 0.8333, 0.1667, 0.3967], ["Ga", 0.0, 0.5, 0.3571], ["Ga", 0.1667, 0.8333, 0.3571], ["Ga", 0.0, 0.0, 0.3571], ["Ga", 0.1667, 0.3333, 0.3571], ["Ga", 0.3333, 0.6667, 0.3571], ["Ga", 0.3333, 0.1667, 0.3571], ["Ga", 0.5, 0.5, 0.3571], ["Ga", 0.6667, 0.8333, 0.3571], ["Ga", 0.5, 0.0, 0.3571], ["Ga", 0.6667, 0.3333, 0.3571], ["Ga", 0.8333, 0.6667, 0.3571], ["Ga", 0.8333, 0.1667, 0.3571], ["N", 0.1667, 0.6667, 0.3442], ["N", 0.3333, 1.0, 0.3442], ["N", 0.1667, 0.1667, 0.3442], ["N", 0.3333, 0.5, 0.3442], ["N", 0.5, 0.8333, 0.3442], ["N", 0.5, 0.3333, 0.3442], ["N", 0.6667, 0.6667, 0.3442], ["N", 0.8333, 1.0, 0.3442], ["N", 0.6667, 0.1667, 0.3442], ["N", 0.8333, 0.5, 0.3442], ["N", 0.0, 0.8333, 0.3442], ["N", 1.0, 0.3333, 0.3442], ["H", 0.3333, 1.0, 0.3236], ["H", 0.1667, 0.1667, 0.3236], ["H", 0.3333, 0.5, 0.3236], ["H", 0.5, 0.8333, 0.3236], ["H", 0.6667, 0.6667, 0.3236], ["H", 0.6667, 0.1667, 0.3236], ["H", 0.8333, 0.5, 0.3236], ["H", 0.0, 0.8333, 0.3236], ["H", 1.0, 0.3333, 0.3236], ["Ga", 0.9979, 0.4974, 0.9995], ["Ga", 0.1642, 0.8294, 0.9993], ["Ga", 0.9938, 0.9945, 0.0001], ["Ga", 0.1625, 0.3311, 0.0003], ["Ga", 0.3296, 0.6639, 0.0013], ["Ga", 0.3311, 0.1631, 0.0001], ["Ga", 0.4971, 0.4965, 0.9988], ["Ga", 0.6636, 0.828, 0.0007], ["Ga", 0.498, 0.9975, 0.9999], ["Ga", 0.6641, 0.331, 0.9992], ["Ga", 0.8305, 0.6666, 0.9988], ["Ga", 0.8328, 0.1661, 0.9996], ["N", 0.1626, 0.6636, 0.0132], ["N", 0.3316, 0.9971, 0.0127], ["N", 0.1632, 0.1634, 0.0123], ["N", 0.3302, 0.4967, 0.0131], ["N", 0.4976, 0.8313, 0.013], ["N", 0.4976, 0.3304, 0.0125], ["N", 0.6634, 0.6619, 0.013], ["N", 0.8293, 0.9968, 0.0132], ["N", 0.6644, 0.165, 0.0125], ["N", 0.831, 0.4987, 0.0118], ["N", 0.9981, 0.8302, 0.0127], ["N", 0.9976, 0.3321, 0.0132], ["Ga", 0.1659, 0.6663, 0.0524], ["Ga", 0.3332, 0.9995, 0.0522], ["Ga", 0.1663, 0.1662, 0.0521], ["Ga", 0.3333, 0.4995, 0.0523], ["Ga", 0.5, 0.8334, 0.0524], ["Ga", 0.5, 0.3333, 0.052], ["Ga", 0.6664, 0.6657, 0.0522], ["Ga", 0.833, 0.9998, 0.0524], ["Ga", 0.6666, 0.1667, 0.052], ["Ga", 0.8331, 0.5, 0.0517], ["Ga", 0.9998, 0.8327, 0.0521], ["Ga", 0.9997, 0.3333, 0.0524], ["N", 0.0, 0.5, 0.0654], ["N", 0.1667, 0.8333, 0.0654], ["N", 0.0, 0.0, 0.0654], ["N", 0.1667, 0.3333, 0.0654], ["N", 0.3333, 0.6667, 0.0654], ["N", 0.3333, 0.1667, 0.0654], ["N", 0.5, 0.5, 0.0654], ["N", 0.6667, 0.8333, 0.0654], ["N", 0.5, 0.0, 0.0654], ["N", 0.6667, 0.3333, 0.0654], ["N", 0.8333, 0.6667, 0.0654], ["N", 0.8333, 0.1667, 0.0654], ["Ga", 0.0, 0.5, 0.105], ["Ga", 0.1667, 0.8333, 0.105], ["Ga", 0.0, 0.0, 0.105], ["Ga", 0.1667, 0.3333, 0.105], ["Ga", 0.3333, 0.6667, 0.105], ["Ga", 0.3333, 0.1667, 0.105], ["Ga", 0.5, 0.5, 0.105], ["Ga", 0.6667, 0.8333, 0.105], ["Ga", 0.5, 0.0, 0.105], ["Ga", 0.6667, 0.3333, 0.105], ["Ga", 0.8333, 0.6667, 0.105], ["Ga", 0.8333, 0.1667, 0.105], ["N", 0.1667, 0.6667, 0.1179], ["N", 0.3333, 1.0, 0.1179], ["N", 0.1667, 0.1667, 0.1179], ["N", 0.3333, 0.5, 0.1179], ["N", 0.5, 0.8333, 0.1179], ["N", 0.5, 0.3333, 0.1179], ["N", 0.6667, 0.6667, 0.1179], ["N", 0.8333, 1.0, 0.1179], ["N", 0.6667, 0.1667, 0.1179], ["N", 0.8333, 0.5, 0.1179], ["N", 0.0, 0.8333, 0.1179], ["N", 1.0, 0.3333, 0.1179], ["Ga", 0.1667, 0.6667, 0.1575], ["Ga", 0.3333, 1.0, 0.1575], ["Ga", 0.1667, 0.1667, 0.1575], ["Ga", 0.3333, 0.5, 0.1575], ["Ga", 0.5, 0.8333, 0.1575], ["Ga", 0.5, 0.3333, 0.1575], ["Ga", 0.6667, 0.6667, 0.1575], ["Ga", 0.8333, 1.0, 0.1575], ["Ga", 0.6667, 0.1667, 0.1575], ["Ga", 0.8333, 0.5, 0.1575], ["Ga", 0.0, 0.8333, 0.1575], ["Ga", 1.0, 0.3333, 0.1575], ["N", 0.0, 0.5, 0.1704], ["N", 0.1667, 0.8333, 0.1704], ["N", 0.0, 0.0, 0.1704], ["N", 0.1667, 0.3333, 0.1704], ["N", 0.3333, 0.6667, 0.1704], ["N", 0.3333, 0.1667, 0.1704], ["N", 0.5, 0.5, 0.1704], ["N", 0.6667, 0.8333, 0.1704], ["N", 0.5, 0.0, 0.1704], ["N", 0.6667, 0.3333, 0.1704], ["N", 0.8333, 0.6667, 0.1704], ["N", 0.8333, 0.1667, 0.1704], ["Ga", 0.0, 0.5, 0.21], ["Ga", 0.1667, 0.8333, 0.21], ["Ga", 0.0, 0.0, 0.21], ["Ga", 0.1667, 0.3333, 0.21], ["Ga", 0.3333, 0.6667, 0.21], ["Ga", 0.3333, 0.1667, 0.21], ["Ga", 0.5, 0.5, 0.21], ["Ga", 0.6667, 0.8333, 0.21], ["Ga", 0.5, 0.0, 0.21], ["Ga", 0.6667, 0.3333, 0.21], ["Ga", 0.8333, 0.6667, 0.21], ["Ga", 0.8333, 0.1667, 0.21], ["N", 0.1667, 0.6667, 0.2229], ["N", 0.3333, 1.0, 0.2229], ["N", 0.1667, 0.1667, 0.2229], ["N", 0.3333, 0.5, 0.2229], ["N", 0.5, 0.8333, 0.2229], ["N", 0.5, 0.3333, 0.2229], ["N", 0.6667, 0.6667, 0.2229], ["N", 0.8333, 1.0, 0.2229], ["N", 0.6667, 0.1667, 0.2229], ["N", 0.8333, 0.5, 0.2229], ["N", 0.0, 0.8333, 0.2229], ["N", 1.0, 0.3333, 0.2229], ["H", 0.3333, 1.0, 0.2435], ["H", 0.1667, 0.1667, 0.2435], ["H", 0.3333, 0.5, 0.2435], ["H", 0.5, 0.8333, 0.2435], ["H", 0.6667, 0.6667, 0.2435], ["H", 0.6667, 0.1667, 0.2435], ["H", 0.8333, 0.5, 0.2435], ["H", 0.0, 0.8333, 0.2435], ["H", 1.0, 0.3333, 0.2435], ["O", 0.5111, 0.0109, 0.6037], ["In", 0.3342, 0.344, 0.6326], ["Zn", 0.2217, 0.8176, 0.7911], ["In", 0.326, 0.689, 0.6734], ["O", 0.786, 0.9876, 0.9173], ["O", 0.5916, 0.126, 0.9036], ["O", 0.4781, 0.7894, 0.9168], ["O", 0.394, 0.5198, 0.8615], ["In", 0.6742, 0.2594, 0.8002], ["In", 0.484, 0.7843, 0.7758], ["O", 0.0053, 0.512, 0.6022], ["O", 0.1566, 0.5398, 0.857], ["O", 0.0203, 0.3493, 0.8115], ["O", 0.3791, 0.5343, 0.6597], ["Zn", 0.0433, 0.5801, 0.8845], ["In", 0.675, 0.0045, 0.6283], ["O", 0.1707, 0.9447, 0.8071], ["O", 0.4004, 0.8464, 0.7015], ["O", 0.3339, 0.4914, 0.9178], ["Zn", 0.4372, 0.0565, 0.7547], ["O", 0.6547, 0.1525, 0.6546], ["O", 0.1498, 0.3267, 0.9623], ["Zn", 0.3464, 0.842, 0.6218], ["O", 0.6867, 0.5278, 0.7172], ["Zn", 0.8256, 0.9116, 0.7793], ["Zn", 0.8868, 0.1455, 0.8294], ["In", 0.855, 0.197, 0.6791], ["O", 0.981, 0.8648, 0.9105], ["O", 0.6519, 0.8163, 0.9632], ["In", 0.1426, 0.976, 0.9392], ["O", 0.4746, 0.1825, 0.7847], ["O", 0.316, 0.9935, 0.917], ["In", 0.4915, 0.0527, 0.686], ["O", 0.7926, 0.3102, 0.7601], ["Zn", 0.0072, 0.1739, 0.6268], ["O", 0.1652, 0.1629, 0.6488], ["In", 0.4949, 0.4862, 0.8927], ["O", 0.0164, 0.2002, 0.8599], ["O", 0.991, 0.6624, 0.8542], ["O", 0.8252, 0.6681, 0.9613], ["O", 0.9793, 0.9795, 0.9628], ["Zn", 0.5219, 0.976, 0.8315], ["O", 0.9489, 0.0272, 0.8078], ["O", 0.3306, 0.1583, 0.962], ["Zn", 0.0925, 0.0797, 0.6843], ["O", 0.2168, 0.0264, 0.7026], ["In", 0.5115, 0.1713, 0.938], ["Zn", 0.2424, 0.7467, 0.7293], ["O", 0.8728, 0.3712, 0.7007], ["Zn", 0.0099, 0.6714, 0.6253], ["O", 0.6652, 0.3341, 0.9613], ["In", 0.8016, 0.8141, 0.9352], ["O", 0.6892, 0.0703, 0.7061], ["O", 0.2457, 0.8895, 0.753], ["O", 0.8342, 0.1676, 0.6044], ["O", 0.6514, 0.7563, 0.7695], ["In", 0.6927, 0.5156, 0.6306], ["Zn", 0.7804, 0.8425, 0.6806], ["In", 0.8678, 0.704, 0.8808], ["O", 0.3442, 0.1785, 0.6053], ["O", 0.1277, 0.1531, 0.92], ["O", 0.3379, 0.6652, 0.6045], ["O", 0.3568, 0.0096, 0.6506], ["In", 0.4207, 0.1132, 0.8805], ["Zn", 0.0008, 0.4201, 0.7725], ["O", 0.8703, 0.533, 0.9025], ["Zn", 0.8566, 0.8477, 0.6257], ["In", 0.0059, 0.5284, 0.8265], ["In", 0.7144, 0.3595, 0.7234], ["In", 0.8326, 0.5051, 0.9424], ["In", 0.316, 0.317, 0.94], ["O", 0.9835, 0.3195, 0.6467], ["O", 0.0116, 0.8325, 0.6484], ["O", 0.8925, 0.0857, 0.7583], ["In", 0.1778, 0.0014, 0.6281], ["O", 0.3223, 0.6651, 0.9638], ["O", 0.6256, 0.7393, 0.707], ["O", 0.1796, 0.3474, 0.606], ["O", 0.1923, 0.6473, 0.9107], ["O", 0.0278, 0.1988, 0.6958], ["O", 0.9016, 0.7723, 0.7615], ["In", 0.3293, 0.8291, 0.937], ["O", 0.455, 0.2971, 0.9092], ["O", 0.5562, 0.9689, 0.753], ["O", 0.0078, 0.0101, 0.6048], ["O", 0.677, 0.3409, 0.6051], ["O", 0.1557, 0.6299, 0.6499], ["O", 0.1713, 0.1357, 0.7503], ["In", 0.3566, 0.6772, 0.8796], ["In", 0.0823, 0.9239, 0.7387], ["In", 0.1641, 0.4995, 0.9407], ["O", 0.6835, 0.6556, 0.9031], ["O", 0.1243, 0.3635, 0.7565], ["O", 0.0656, 0.6178, 0.7868], ["In", 0.5387, 0.5251, 0.6878], ["O", 0.9096, 0.88, 0.858], ["O", 0.9957, 0.494, 0.9617], ["Zn", 0.8885, 0.6233, 0.7824], ["O", 0.5057, 0.5017, 0.6058], ["Zn", 0.3313, 0.2087, 0.721], ["O", 0.5131, 0.3592, 0.6534], ["O", 0.3757, 0.398, 0.7152], ["Zn", 0.4818, 0.6552, 0.9446], ["O", 0.504, 0.1842, 0.7197], ["O", 0.4891, 0.8322, 0.6473], ["O", 0.3406, 0.6601, 0.7458], ["O", 0.8273, 0.9917, 0.6533], ["O", 0.2582, 0.2842, 0.8133], ["O", 0.7088, 0.1048, 0.8161], ["Zn", 0.0195, 0.9152, 0.8276], ["O", 0.1806, 0.8368, 0.6045], ["O", 0.8395, 0.6789, 0.6046], ["Zn", 0.1483, 0.4939, 0.6232], ["Zn", 0.0637, 0.8186, 0.6849], ["Zn", 0.6745, 0.9975, 0.9481], ["O", 0.0987, 0.686, 0.7024], ["Zn", 0.7277, 0.6997, 0.7369], ["O", 0.4906, 0.8793, 0.8654], ["In", 0.5141, 0.1814, 0.6284], ["O", 0.4789, 0.4918, 0.9621], ["O", 0.8032, 0.4722, 0.8082], ["O", 0.6805, 0.8389, 0.6047], ["In", 0.5138, 0.6749, 0.6272], ["Zn", 0.9849, 0.5284, 0.6777], ["O", 0.6762, 0.6726, 0.6539], ["O", 0.8603, 0.5089, 0.6479], ["Zn", 0.6205, 0.9648, 0.8955], ["O", 0.8354, 0.1608, 0.9629], ["In", 0.0518, 0.0562, 0.8814], ["In", 0.0977, 0.2018, 0.7849], ["Zn", 0.5743, 0.8727, 0.7187], ["Zn", 0.9712, 0.1378, 0.9425], ["Zn", 0.036, 0.1953, 0.7321], ["In", 0.1928, 0.3744, 0.8437], ["O", 0.3906, 0.8313, 0.8061], ["O", 0.4989, 0.1459, 0.8404], ["O", 0.1729, 0.8325, 0.9622], ["O", 0.9391, 0.8773, 0.7041], ["In", 0.3328, 0.1422, 0.8191], ["O", 0.5045, 0.998, 0.9616], ["Zn", 0.7482, 0.1197, 0.7461], ["Zn", 0.2993, 0.4777, 0.7376], ["Zn", 0.8552, 0.3517, 0.6238], ["O", 0.244, 0.1047, 0.8619]]}, "structure_after_r2scan": {"lattice_angstrom": [[9.567, 5.524, 0.0], [-9.567, 5.524, 0.0], [0.0, 0.0, 49.474]], "sites_fractional": [["Ga", 0.0041, 0.5045, 0.5671], ["Ga", 0.1697, 0.8355, 0.5677], ["Ga", 0.0023, 0.0039, 0.5679], ["Ga", 0.1691, 0.3386, 0.5681], ["Ga", 0.3339, 0.668, 0.5678], ["Ga", 0.3358, 0.1699, 0.567], ["Ga", 0.503, 0.5028, 0.5666], ["Ga", 0.6704, 0.8368, 0.5667], ["Ga", 0.5038, 0.0039, 0.5667], ["Ga", 0.6712, 0.3372, 0.5673], ["Ga", 0.8357, 0.6706, 0.5675], ["Ga", 0.8349, 0.1687, 0.5673], ["N", 0.1703, 0.6708, 0.5541], ["N", 0.3355, 0.0029, 0.5545], ["N", 0.1694, 0.1713, 0.5548], ["N", 0.336, 0.5028, 0.5544], ["N", 0.5019, 0.8354, 0.5545], ["N", 0.5034, 0.3359, 0.5545], ["N", 0.6688, 0.6693, 0.5541], ["N", 0.8363, 0.0029, 0.5541], ["N", 0.6695, 0.1707, 0.554], ["N", 0.8359, 0.5038, 0.5544], ["N", 0.0037, 0.8374, 0.5548], ["N", 0.0022, 0.3359, 0.5545], ["Ga", 0.1673, 0.6674, 0.5148], ["Ga", 0.3334, 0.0001, 0.5149], ["Ga", 0.1668, 0.1674, 0.5151], ["Ga", 0.3334, 0.5003, 0.5149], ["Ga", 0.5, 0.8333, 0.5149], ["Ga", 0.5006, 0.3336, 0.5148], ["Ga", 0.6671, 0.6671, 0.5147], ["Ga", 0.834, 0.0006, 0.5148], ["Ga", 0.6672, 0.1674, 0.5147], ["Ga", 0.8337, 0.5005, 0.5149], ["Ga", 0.0006, 0.834, 0.5151], ["Ga", 0.0005, 0.3336, 0.515], ["N", 0.0, 0.5, 0.5017], ["N", 0.1667, 0.8333, 0.5017], ["N", 0.0, 0.0, 0.5017], ["N", 0.1667, 0.3333, 0.5017], ["N", 0.3333, 0.6667, 0.5017], ["N", 0.3333, 0.1667, 0.5017], ["N", 0.5, 0.5, 0.5017], ["N", 0.6667, 0.8333, 0.5017], ["N", 0.5, 0.0, 0.5017], ["N", 0.6667, 0.3333, 0.5017], ["N", 0.8333, 0.6667, 0.5017], ["N", 0.8333, 0.1667, 0.5017], ["Ga", 0.0, 0.5, 0.4621], ["Ga", 0.1667, 0.8333, 0.4621], ["Ga", 0.0, 0.0, 0.4621], ["Ga", 0.1667, 0.3333, 0.4621], ["Ga", 0.3333, 0.6667, 0.4621], ["Ga", 0.3333, 0.1667, 0.4621], ["Ga", 0.5, 0.5, 0.4621], ["Ga", 0.6667, 0.8333, 0.4621], ["Ga", 0.5, 0.0, 0.4621], ["Ga", 0.6667, 0.3333, 0.4621], ["Ga", 0.8333, 0.6667, 0.4621], ["Ga", 0.8333, 0.1667, 0.4621], ["N", 0.1667, 0.6667, 0.4492], ["N", 0.3333, 1.0, 0.4492], ["N", 0.1667, 0.1667, 0.4492], ["N", 0.3333, 0.5, 0.4492], ["N", 0.5, 0.8333, 0.4492], ["N", 0.5, 0.3333, 0.4492], ["N", 0.6667, 0.6667, 0.4492], ["N", 0.8333, 1.0, 0.4492], ["N", 0.6667, 0.1667, 0.4492], ["N", 0.8333, 0.5, 0.4492], ["N", 0.0, 0.8333, 0.4492], ["N", 1.0, 0.3333, 0.4492], ["Ga", 0.1667, 0.6667, 0.4096], ["Ga", 0.3333, 1.0, 0.4096], ["Ga", 0.1667, 0.1667, 0.4096], ["Ga", 0.3333, 0.5, 0.4096], ["Ga", 0.5, 0.8333, 0.4096], ["Ga", 0.5, 0.3333, 0.4096], ["Ga", 0.6667, 0.6667, 0.4096], ["Ga", 0.8333, 1.0, 0.4096], ["Ga", 0.6667, 0.1667, 0.4096], ["Ga", 0.8333, 0.5, 0.4096], ["Ga", 0.0, 0.8333, 0.4096], ["Ga", 1.0, 0.3333, 0.4096], ["N", 0.0, 0.5, 0.3967], ["N", 0.1667, 0.8333, 0.3967], ["N", 0.0, 0.0, 0.3967], ["N", 0.1667, 0.3333, 0.3967], ["N", 0.3333, 0.6667, 0.3967], ["N", 0.3333, 0.1667, 0.3967], ["N", 0.5, 0.5, 0.3967], ["N", 0.6667, 0.8333, 0.3967], ["N", 0.5, 0.0, 0.3967], ["N", 0.6667, 0.3333, 0.3967], ["N", 0.8333, 0.6667, 0.3967], ["N", 0.8333, 0.1667, 0.3967], ["Ga", 0.0, 0.5, 0.3571], ["Ga", 0.1667, 0.8333, 0.3571], ["Ga", 0.0, 0.0, 0.3571], ["Ga", 0.1667, 0.3333, 0.3571], ["Ga", 0.3333, 0.6667, 0.3571], ["Ga", 0.3333, 0.1667, 0.3571], ["Ga", 0.5, 0.5, 0.3571], ["Ga", 0.6667, 0.8333, 0.3571], ["Ga", 0.5, 0.0, 0.3571], ["Ga", 0.6667, 0.3333, 0.3571], ["Ga", 0.8333, 0.6667, 0.3571], ["Ga", 0.8333, 0.1667, 0.3571], ["N", 0.1667, 0.6667, 0.3442], ["N", 0.3333, 1.0, 0.3442], ["N", 0.1667, 0.1667, 0.3442], ["N", 0.3333, 0.5, 0.3442], ["N", 0.5, 0.8333, 0.3442], ["N", 0.5, 0.3333, 0.3442], ["N", 0.6667, 0.6667, 0.3442], ["N", 0.8333, 1.0, 0.3442], ["N", 0.6667, 0.1667, 0.3442], ["N", 0.8333, 0.5, 0.3442], ["N", 0.0, 0.8333, 0.3442], ["N", 1.0, 0.3333, 0.3442], ["H", 0.3333, 1.0, 0.3236], ["H", 0.1667, 0.1667, 0.3236], ["H", 0.3333, 0.5, 0.3236], ["H", 0.5, 0.8333, 0.3236], ["H", 0.6667, 0.6667, 0.3236], ["H", 0.6667, 0.1667, 0.3236], ["H", 0.8333, 0.5, 0.3236], ["H", 0.0, 0.8333, 0.3236], ["H", 1.0, 0.3333, 0.3236], ["Ga", 0.9978, 0.4968, 0.9999], ["Ga", 0.1644, 0.8287, 0.9995], ["Ga", 0.9939, 0.9937, 0.0], ["Ga", 0.1627, 0.3305, 0.0004], ["Ga", 0.3296, 0.6635, 0.0014], ["Ga", 0.3311, 0.1623, 1.0], ["Ga", 0.4968, 0.4957, 0.9988], ["Ga", 0.6638, 0.8276, 0.0007], ["Ga", 0.4985, 0.9972, 0.9997], ["Ga", 0.6634, 0.3296, 0.9992], ["Ga", 0.8303, 0.6659, 0.9991], ["Ga", 0.833, 0.1653, 0.9993], ["N", 0.1628, 0.6632, 0.0133], ["N", 0.332, 0.9967, 0.0127], ["N", 0.1635, 0.1628, 0.0122], ["N", 0.3304, 0.4964, 0.0131], ["N", 0.4979, 0.8311, 0.013], ["N", 0.4974, 0.3298, 0.0124], ["N", 0.6631, 0.6612, 0.0129], ["N", 0.8297, 0.9964, 0.0131], ["N", 0.6651, 0.1644, 0.0124], ["N", 0.8305, 0.4977, 0.0118], ["N", 0.9983, 0.8296, 0.0127], ["N", 0.9976, 0.3313, 0.0131], ["Ga", 0.1659, 0.6664, 0.0525], ["Ga", 0.3333, 0.9995, 0.0522], ["Ga", 0.1663, 0.1662, 0.0521], ["Ga", 0.3333, 0.4994, 0.0524], ["Ga", 0.5, 0.8335, 0.0525], ["Ga", 0.4999, 0.3332, 0.052], ["Ga", 0.6662, 0.6657, 0.0523], ["Ga", 0.833, 0.9998, 0.0524], ["Ga", 0.6666, 0.1665, 0.052], ["Ga", 0.8329, 0.4999, 0.0519], ["Ga", 0.9998, 0.8327, 0.0522], ["Ga", 0.9997, 0.3331, 0.0524], ["N", 0.0, 0.5, 0.0654], ["N", 0.1667, 0.8333, 0.0654], ["N", 0.0, 0.0, 0.0654], ["N", 0.1667, 0.3333, 0.0654], ["N", 0.3333, 0.6667, 0.0654], ["N", 0.3333, 0.1667, 0.0654], ["N", 0.5, 0.5, 0.0654], ["N", 0.6667, 0.8333, 0.0654], ["N", 0.5, 0.0, 0.0654], ["N", 0.6667, 0.3333, 0.0654], ["N", 0.8333, 0.6667, 0.0654], ["N", 0.8333, 0.1667, 0.0654], ["Ga", 0.0, 0.5, 0.105], ["Ga", 0.1667, 0.8333, 0.105], ["Ga", 0.0, 0.0, 0.105], ["Ga", 0.1667, 0.3333, 0.105], ["Ga", 0.3333, 0.6667, 0.105], ["Ga", 0.3333, 0.1667, 0.105], ["Ga", 0.5, 0.5, 0.105], ["Ga", 0.6667, 0.8333, 0.105], ["Ga", 0.5, 0.0, 0.105], ["Ga", 0.6667, 0.3333, 0.105], ["Ga", 0.8333, 0.6667, 0.105], ["Ga", 0.8333, 0.1667, 0.105], ["N", 0.1667, 0.6667, 0.1179], ["N", 0.3333, 1.0, 0.1179], ["N", 0.1667, 0.1667, 0.1179], ["N", 0.3333, 0.5, 0.1179], ["N", 0.5, 0.8333, 0.1179], ["N", 0.5, 0.3333, 0.1179], ["N", 0.6667, 0.6667, 0.1179], ["N", 0.8333, 1.0, 0.1179], ["N", 0.6667, 0.1667, 0.1179], ["N", 0.8333, 0.5, 0.1179], ["N", 0.0, 0.8333, 0.1179], ["N", 1.0, 0.3333, 0.1179], ["Ga", 0.1667, 0.6667, 0.1575], ["Ga", 0.3333, 1.0, 0.1575], ["Ga", 0.1667, 0.1667, 0.1575], ["Ga", 0.3333, 0.5, 0.1575], ["Ga", 0.5, 0.8333, 0.1575], ["Ga", 0.5, 0.3333, 0.1575], ["Ga", 0.6667, 0.6667, 0.1575], ["Ga", 0.8333, 1.0, 0.1575], ["Ga", 0.6667, 0.1667, 0.1575], ["Ga", 0.8333, 0.5, 0.1575], ["Ga", 0.0, 0.8333, 0.1575], ["Ga", 1.0, 0.3333, 0.1575], ["N", 0.0, 0.5, 0.1704], ["N", 0.1667, 0.8333, 0.1704], ["N", 0.0, 0.0, 0.1704], ["N", 0.1667, 0.3333, 0.1704], ["N", 0.3333, 0.6667, 0.1704], ["N", 0.3333, 0.1667, 0.1704], ["N", 0.5, 0.5, 0.1704], ["N", 0.6667, 0.8333, 0.1704], ["N", 0.5, 0.0, 0.1704], ["N", 0.6667, 0.3333, 0.1704], ["N", 0.8333, 0.6667, 0.1704], ["N", 0.8333, 0.1667, 0.1704], ["Ga", 0.0, 0.5, 0.21], ["Ga", 0.1667, 0.8333, 0.21], ["Ga", 0.0, 0.0, 0.21], ["Ga", 0.1667, 0.3333, 0.21], ["Ga", 0.3333, 0.6667, 0.21], ["Ga", 0.3333, 0.1667, 0.21], ["Ga", 0.5, 0.5, 0.21], ["Ga", 0.6667, 0.8333, 0.21], ["Ga", 0.5, 0.0, 0.21], ["Ga", 0.6667, 0.3333, 0.21], ["Ga", 0.8333, 0.6667, 0.21], ["Ga", 0.8333, 0.1667, 0.21], ["N", 0.1667, 0.6667, 0.2229], ["N", 0.3333, 1.0, 0.2229], ["N", 0.1667, 0.1667, 0.2229], ["N", 0.3333, 0.5, 0.2229], ["N", 0.5, 0.8333, 0.2229], ["N", 0.5, 0.3333, 0.2229], ["N", 0.6667, 0.6667, 0.2229], ["N", 0.8333, 1.0, 0.2229], ["N", 0.6667, 0.1667, 0.2229], ["N", 0.8333, 0.5, 0.2229], ["N", 0.0, 0.8333, 0.2229], ["N", 1.0, 0.3333, 0.2229], ["H", 0.3333, 1.0, 0.2435], ["H", 0.1667, 0.1667, 0.2435], ["H", 0.3333, 0.5, 0.2435], ["H", 0.5, 0.8333, 0.2435], ["H", 0.6667, 0.6667, 0.2435], ["H", 0.6667, 0.1667, 0.2435], ["H", 0.8333, 0.5, 0.2435], ["H", 0.0, 0.8333, 0.2435], ["H", 1.0, 0.3333, 0.2435], ["O", 0.5086, 0.0106, 0.6042], ["In", 0.3359, 0.3454, 0.6288], ["Zn", 0.2011, 0.7911, 0.7916], ["In", 0.3557, 0.6865, 0.677], ["O", 0.784, 0.9808, 0.9167], ["O", 0.5857, 0.1155, 0.9025], ["O", 0.4756, 0.7833, 0.9171], ["O", 0.3864, 0.5023, 0.8614], ["In", 0.6488, 0.2355, 0.8035], ["In", 0.4483, 0.7465, 0.7714], ["O", 0.0111, 0.5164, 0.6039], ["O", 0.1461, 0.5178, 0.8578], ["O", 0.0021, 0.3236, 0.8123], ["O", 0.3704, 0.5182, 0.6563], ["Zn", 0.0382, 0.5654, 0.8847], ["In", 0.6737, 0.0055, 0.6287], ["O", 0.156, 0.9184, 0.8092], ["O", 0.3808, 0.8501, 0.702], ["O", 0.3315, 0.487, 0.9172], ["Zn", 0.4179, 0.0349, 0.7562], ["O", 0.651, 0.1525, 0.6555], ["O", 0.1494, 0.3235, 0.9623], ["Zn", 0.3433, 0.8427, 0.6236], ["O", 0.6434, 0.5066, 0.7179], ["Zn", 0.7987, 0.8834, 0.7798], ["Zn", 0.8686, 0.1226, 0.8307], ["In", 0.847, 0.2085, 0.6809], ["O", 0.9795, 0.856, 0.9109], ["O", 0.6513, 0.8136, 0.9632], ["In", 0.1423, 0.9731, 0.9394], ["O", 0.4553, 0.1657, 0.7851], ["O", 0.3127, 0.9867, 0.9167], ["In", 0.4842, 0.0517, 0.6861], ["O", 0.7673, 0.2959, 0.7614], ["Zn", 0.0052, 0.1769, 0.6263], ["O", 0.1699, 0.1751, 0.648], ["In", 0.4944, 0.4798, 0.8927], ["O", 0.0029, 0.1811, 0.8607], ["O", 0.982, 0.6425, 0.8543], ["O", 0.8231, 0.6645, 0.9615], ["O", 0.9785, 0.9761, 0.9627], ["Zn", 0.5035, 0.9426, 0.8301], ["O", 0.925, 0.0014, 0.8083], ["O", 0.3301, 0.1553, 0.9619], ["Zn", 0.156, 0.1793, 0.6858], ["O", 0.1691, 0.0216, 0.7028], ["In", 0.5108, 0.167, 0.9374], ["Zn", 0.2173, 0.737, 0.7265], ["O", 0.8551, 0.3821, 0.7012], ["Zn", 0.0038, 0.6752, 0.6248], ["O", 0.6625, 0.3289, 0.9613], ["In", 0.8001, 0.8097, 0.9353], ["O", 0.6793, 0.0708, 0.7074], ["O", 0.2285, 0.8717, 0.7541], ["O", 0.8312, 0.1686, 0.6045], ["O", 0.6273, 0.7387, 0.7646], ["In", 0.6928, 0.5167, 0.631], ["Zn", 0.745, 0.8307, 0.6809], ["In", 0.8661, 0.6912, 0.8815], ["O", 0.3414, 0.1757, 0.605], ["O", 0.1259, 0.1479, 0.9197], ["O", 0.3322, 0.6659, 0.6054], ["O", 0.3524, 0.0133, 0.651], ["In", 0.4137, 0.1025, 0.8801], ["Zn", 0.9776, 0.3976, 0.7724], ["O", 0.8669, 0.521, 0.9032], ["Zn", 0.8498, 0.8495, 0.6269], ["In", 0.991, 0.5018, 0.8276], ["In", 0.6915, 0.3498, 0.7251], ["In", 0.8304, 0.5009, 0.9431], ["In", 0.3139, 0.3126, 0.9398], ["O", 0.9764, 0.3132, 0.6475], ["O", 0.0017, 0.8323, 0.6482], ["O", 0.8607, 0.0588, 0.76], ["In", 0.1727, 0.0029, 0.6298], ["O", 0.321, 0.6616, 0.9639], ["O", 0.5487, 0.7143, 0.6989], ["O", 0.1742, 0.3506, 0.6058], ["O", 0.189, 0.6403, 0.9107], ["O", 0.0182, 0.2155, 0.6993], ["O", 0.8801, 0.7476, 0.7657], ["In", 0.3279, 0.8248, 0.937], ["O", 0.4537, 0.2904, 0.9091], ["O", 0.5348, 0.9473, 0.7537], ["O", 0.0063, 0.0124, 0.6053], ["O", 0.6779, 0.3423, 0.6055], ["O", 0.1615, 0.6184, 0.6597], ["O", 0.1393, 0.1003, 0.7528], ["In", 0.3485, 0.6581, 0.8805], ["In", 0.0532, 0.8848, 0.7396], ["In", 0.1619, 0.4957, 0.9412], ["O", 0.6826, 0.646, 0.9039], ["O", 0.0933, 0.333, 0.7566], ["O", 0.0439, 0.5915, 0.788], ["In", 0.5105, 0.4993, 0.6861], ["O", 0.8985, 0.8625, 0.8587], ["O", 0.9948, 0.4917, 0.9621], ["Zn", 0.8663, 0.5983, 0.786], ["O", 0.5087, 0.5041, 0.6047], ["Zn", 0.3063, 0.1793, 0.727], ["O", 0.51, 0.3551, 0.6526], ["O", 0.3233, 0.3515, 0.7093], ["Zn", 0.481, 0.6521, 0.9449], ["O", 0.4814, 0.1706, 0.7212], ["O", 0.487, 0.8324, 0.6474], ["O", 0.3023, 0.6285, 0.7404], ["O", 0.8156, 0.9822, 0.6541], ["O", 0.2384, 0.2616, 0.8133], ["O", 0.6912, 0.0816, 0.8168], ["Zn", 0.9999, 0.8947, 0.8271], ["O", 0.1774, 0.8374, 0.6058], ["O", 0.8373, 0.6799, 0.6046], ["Zn", 0.1454, 0.4957, 0.6286], ["Zn", 0.0245, 0.8402, 0.6858], ["Zn", 0.6733, 0.9936, 0.9475], ["O", 0.0471, 0.7094, 0.7096], ["Zn", 0.7231, 0.6892, 0.7358], ["O", 0.4819, 0.8572, 0.8649], ["In", 0.5124, 0.1808, 0.6284], ["O", 0.4763, 0.488, 0.962], ["O", 0.7844, 0.4462, 0.8115], ["O", 0.6773, 0.8398, 0.6044], ["In", 0.51, 0.6744, 0.6262], ["Zn", 0.9813, 0.5535, 0.6815], ["O", 0.6674, 0.6671, 0.6534], ["O", 0.8651, 0.5175, 0.6484], ["Zn", 0.6136, 0.9529, 0.895], ["O", 0.8345, 0.1569, 0.9625], ["In", 0.0417, 0.0406, 0.8819], ["In", 0.0714, 0.1822, 0.7859], ["Zn", 0.559, 0.871, 0.7188], ["Zn", 0.9707, 0.1341, 0.9423], ["Zn", 0.9941, 0.1354, 0.7324], ["In", 0.1819, 0.353, 0.8447], ["O", 0.3721, 0.7973, 0.8044], ["O", 0.4828, 0.1218, 0.8394], ["O", 0.1727, 0.83, 0.9624], ["O", 0.8654, 0.8345, 0.7109], ["In", 0.3123, 0.1199, 0.8193], ["O", 0.5043, 0.9959, 0.9613], ["Zn", 0.7254, 0.1069, 0.7487], ["Zn", 0.2452, 0.4372, 0.7322], ["Zn", 0.856, 0.3557, 0.6248], ["O", 0.2371, 0.0967, 0.8625]]}, "definitions": "The barrier for holes is the channel's valence edge less the insulator's, and that for electrons is the insulator's conduction edge less the channel's. By our own rule, the glass's valence edge passes over one filled level for every 20 anions, which in oxides usually puts it 0.2 to 0.7 eV under the highest, and with nitrogen can put it further. Its conduction edge passes over up to as many empty levels that are spread over fewer than ten atoms.", "run_times": ["r²SCAN and HSE06 on the channel's crystal (4 atoms): 11 s on 16 vCPUs (Intel Xeon).", "melt, quench and vibrations of the glass with PET-MAD, 6 runs (126 atoms): 2,170 to 3,081 s each on 4 vCPUs (AMD EPYC).", "r²SCAN relaxation of the glass in the DFT code, 6 runs (126 atoms): 197 to 872 s each on 16 vCPUs (AMD EPYC).", "levels of the glass in the DFT code, once with HSE06 and twice with dielectric-dependent PBE0, 6 runs (126 atoms): 428 to 896 s each on 16 vCPUs (AMD EPYC, Intel Xeon).", "melt and quench of the insulator on the channel with PET-MAD, 10 runs (312 atoms): 725 to 1,678 s each on 16 vCPUs (AMD EPYC, Intel Xeon).", "r²SCAN relaxation of the stack in the DFT code, 10 runs (402 atoms): 415 to 850 s each on 16 vCPUs (AMD EPYC, Intel Xeon)."]}